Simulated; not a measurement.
{"formula": "VC10N2H8F3", "space_group": "I222", "property": "electronic permittivity and Born charges", "method": {"name": "HSE06 perturbation theory, with the ions held, on the structure from r²SCAN+rVV10, in its magnetic order and averaged over that order's domains", "program": "dft", "known_error": "In our tests of HSE06 on 15 magnetic insulators, beside four in which it gave no value or didn't finish, the electronic permittivity was typically 6% from the measured one, and no crystal's mean error was much over 10%, except in two compounds of Eu, whose values were 20 and 51% too high, but no tested crystal was molecular or hydrogen-bonded or was made of layers or chains."}, "notes": ["The indices and the reflectance, at normal incidence, hold well below the gap and above the vibrations, and the polarisability is by Clausius and Mossotti's relation. A single permittivity is a mean over directions, and the single index and the reflectance follow from the mean electronic permittivity. The principal indices are listed lowest first, and the birefringence is their spread.", "Tensors have x along a and y in the plane of a and b, and a Born tensor is that of the atom at its site's listed position, with a row for each direction of the field. An element's sites are numbered in the structure's order.", "The structure's stability wasn't tested in HSE06.", "The remaining notes are on the crystal's structure and ground state.", "Without a U, the gap in r²SCAN+rVV10 of a compound with moments on an open d shell can be several times too narrow.", "r²SCAN+rVV10 can choose the wrong magnetic order, or give one to a crystal that really has none."], "caution": "Some of these results are doubtful; see the notes after them.", "values": {"electronic_permittivity": 2.96, "refractive_index": 1.72, "principal_refractive_indices": [1.497, 1.695, 1.943], "birefringence": 0.446, "reflectance_below_the_gap": 0.07, "electronic_polarisability_Å3_per_formula_unit": 21.9, "electronic_permittivity_tensor": [[2.24, 0, 0], [0, 2.87, 0], [0, 0, 3.77]], "born_charges_e": [{"site": "N", "mean": -0.57, "tensor": [[-0.28, -0.03, 0], [-0.03, -0.27, 0], [0, 0, -1.15]]}, {"site": "H1", "mean": 0.23, "tensor": [[0.22, 0.07, 0.06], [0.09, 0.31, 0.07], [0.03, 0.04, 0.17]]}, {"site": "H2", "mean": 0.14, "tensor": [[0.15, -0.03, 0.02], [-0.03, 0.12, 0.04], [0.03, -0.02, 0.14]]}, {"site": "V", "mean": 3.43, "tensor": [[3.62, 0, 0], [0, 3.47, 0], [0, 0, 3.21]]}, {"site": "C1", "mean": 0.34, "tensor": [[0.06, 0.08, 0], [0.11, 0.31, 0], [0, 0, 0.66]]}, {"site": "C2", "mean": 0.19, "tensor": [[0.03, 0.05, -0.11], [0.07, 0.12, -0.4], [-0.01, 0.18, 0.42]]}, {"site": "C3", "mean": -0.33, "tensor": [[-0.13, -0.02, 0.1], [-0.05, -0.25, 0.38], [0.06, 0.05, -0.61]]}, {"site": "F1", "mean": -1.3, "tensor": [[-2.64, 0, 0], [0, -0.56, 0], [0, 0, -0.71]]}, {"site": "F2", "mean": -1.29, "tensor": [[-0.81, 0, 0.1], [0, -2.08, 0], [0.03, 0, -0.99]]}]}, "structure": {"cell": {"a": 3.846, "b": 10.69, "c": 11.283}, "sites": [["N", "4i", 0, 0, 0.1877], ["H", "8k", 0.1985, 0.1888, 0.4164], ["H", "8k", 0.1913, 0.1794, 0.1954], ["V", "2a", 0, 0, 0], ["C", "4i", 0, 0, 0.4348], ["C", "8k", 0.1066, 0.1008, 0.2487], ["C", "8k", 0.1069, 0.1054, 0.3712], ["F", "2b", 0.5, 0, 0], ["F", "4g", 0, 0.1743, 0]], "relaxed_in": "r²SCAN+rVV10", "starting_structure": "a measured one from the Crystallography Open Database"}, "ground_state": {"method": "r²SCAN+rVV10", "program": "dft", "energy_above_hull_meV_per_atom": 182, "magnetic_order": "antiferromagnetic"}, "notes_on_the_results": {"notes": ["Light that passes straight through the layers has indices of 1.497 and 1.943, which differ by 0.446.", "Where the gap without exact exchange is narrow or closed, as it is here, HSE06's electronic permittivity can be far off."]}, "run_times": {"this_property": ["HSE06 single point (48 atoms, 18 k-points, spin-polarised): 78 s on 16 vCPUs (AMD EPYC).", "HSE06 DFPT permittivity and Born charges with their ground state (48 atoms, 18 k-points, further k-points of its own for the field's response, spin-polarised): 5.9 min on 32 vCPUs (AMD EPYC).", "Together these used 3.5 vCPU-hours."]}}